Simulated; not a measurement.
{"defect": "interstitial N", "place": "in the electrode's outer plane at interface 1", "stack": "amorphous SiO₂ between Mo(110) electrodes with 1.8 more O per nm²", "series": ["Interstitial N, in a stack of amorphous SiO₂ between Mo(110) electrodes with 1.8 more O per nm², by its depth", "Interstitials at interface 1, in a stack of amorphous SiO₂ between Mo(110) electrodes with 1.8 more O per nm², by the element", "Interstitial N at the interface, for amorphous SiO₂ between electrodes, by the electrode"], "model": "The clean cell has 210 atoms and an area of 112 Å², with sides of 10.3 and 10.9 Å. It repeats the electrode and the oxide with no vacuum, so it's a shorted capacitor with two interfaces, whose outer planes of metal are 19.5 Å apart. The electrode is 5 atomic planes of bcc Mo(110). It has r²SCAN's lattice. The oxide has 2 O atoms beyond its formula for each interface. The learned potential PET-MAD melted the oxide and cooled it over 19 ps to its bulk's density, with springs that kept the electrode whole, the silica fully bonded and the layers from mixing. r²SCAN took the lowest of 2 such stacks, tried 14 local disturbances on it (none of the last round lowered it by over 0.06 eV), and relaxed its atoms and period. It is one model, and a real interface has many structures. A barrier comes from a straight line through the oxide's inner potentials, extended towards the metal, though in a glass they can bend. ", "method": "Plane-wave PAW DFT, with waves that fade out about a cutoff of 510 eV and end at 561, a shifted 2×2×1 k-mesh and 0.2 eV of Gaussian smearing, extrapolated to none. The meta-GGA r²SCAN relaxed all the atoms. The screened hybrid HSE06, the meta-GGA LAK and the GGA PBEsol are single points on its structures. Each functional's last run had a search for lower electronic states, and a free spin unless a note says otherwise. A hybrid gives the oxide the widest gap of these, and is the least suited to the metal. The learned potential PET-MAD tried it in 14 voids of this region, and relaxed 24 more starts around the best. r²SCAN relaxed 5 of the resulting forms. Before r²SCAN's lowest form was chosen, another learned potential relaxed 64 distortions of the best so far, and r²SCAN relaxed 3 of the new forms that it gave. The lattice is the clean stack's. Every formation energy includes r²SCAN's step to a 4×4×1 mesh, which is +0.04 eV. The oxide's band edges are its bulk's in the same functional, lined up by the potential at its inner atoms. A glass's lie in the tails of its bands. The cell is neutral, so any charge on the defect comes from the electrodes, whose Fermi level sets it. Every value is for this cell's 8.9 × 10¹³ defects per cm², with no correction to a lone defect. Inside the oxide that density favours smaller charges, lowers a positive defect's levels and raises a negative one's. No value has vibrations or temperature.", "known_errors": "Against 10 measured barriers for electrons, in stacks with stoichiometric interfaces, HSE06 was 1.34 eV off on average (42% of their size), mostly too low. That failed our check, as it did no better between like cases than predicting no change. Against 8 measured barriers for electrons, in stacks with oxidised interfaces, HSE06 was 0.80 eV off on average (25% of their size), mostly too low. That failed our check, as it did no better between like cases than predicting no change. A defect's shift of the barrier had the measured sign in 9 of 9 cases in HSE06, as a median over sites, though 7 of those medians were under 0.1 eV. No formation energy or size of a shift was checked. Where this model's barriers differ from a real gate's, a defect inside the oxide can take another charge there, and its energy differs by about its charge times that. In r²SCAN, doubling the cell's area (at one k-point) lowered the formation energies of charged defects inside the oxide by 0.07 to 0.21 eV in HfO₂ (four cases, averaging 3.5% of their mean size) and by 0.4 to 0.5 eV in SiO₂ (three, 23%). It moved two in amorphous Al₂O₃ by −0.1 and +0.7 eV, the second of which had rebuilt the small cell's glass, and two at an interface by up to 0.06 eV. A harder search, from other random starts, agreed within 0.02 eV in 22 of 23 sampled cases, and lowered one O vacancy in a glass by 1.4 eV (23%). Both used only PET-MAD. Further starts from another learned potential lowered 5 of 50 cases by over 0.1 eV, by a median of 0.4 eV (19%) and up to 4.8, and the method says whether this case had those. No search annealed, so a lower form can still be missed, above all in a glass.", "conventions": "A formation energy exchanges atoms with N₂ molecules. Edges and peaks count from the Fermi level, and the near atoms' places from the defect, with z rising through the oxide from interface 1 to 2. The barrier runs from the Fermi level to the oxide's conduction edge. The bands' shift fades towards a far electrode because the two are shorted. The barrier's shift follows that of the bands back to the nearer interface, and a positive one raises the electrode's effective work function.", "formation_energy_eV": {"HSE06": -1.73, "LAK": -1.47, "r²SCAN": -1.73, "PBEsol": -1.92}, "electron_barrier_of_the_clean_interface_eV": {"HSE06": 3.04, "LAK": 2.46, "r²SCAN": 2.7, "PBEsol": 2.35}, "shift_of_that_barrier_eV": {"HSE06": -0.13, "LAK": -0.13, "r²SCAN": -0.13, "PBEsol": -0.12}, "agreement_of_the_functionals": {"formation_energy": "the same sign in all, with a spread of 0.45 eV, or 26% of its mean size", "shift_of_the_barrier": "the same sign in all, with a spread of 0.01 eV, or 8% of its mean size"}, "relaxed_structure": {"r²SCAN": {"bonds_angstrom": {"N211": {"Mo76": 1.95, "Mo66": 2.0, "Mo77": 2.06, "Mo65": 2.18}}, "new_bonds_between_host_atoms_angstrom": {"Mo76–O193": 2.22}, "broken_bonds_angstrom": {"Mo66–Mo76": 3.89}, "largest_move_of_a_host_atom_angstrom": {"within 5 Å": 0.59, "beyond": 0.26}, "near_atoms_angstrom": {"N211": [0.0, 0.0, 0.0], "Mo76": [1.5, 1.24, -0.22], "Mo66": [-1.45, -1.28, -0.53], "Mo77": [-1.38, 1.46, -0.44], "Mo65": [1.35, -1.61, -0.56], "Mo50": [-0.05, -0.08, -2.68], "O87": [-1.8, -1.13, 2.67], "Si176": [-2.33, -2.22, 1.58], "O193": [1.89, 2.85, 1.26], "O117": [-2.53, 2.56, 0.71], "Mo60": [-0.3, 2.63, -2.55], "Mo49": [2.55, -0.75, -2.63], "Mo63": [-2.72, 0.62, -2.56], "Mo52": [0.14, -2.81, -2.6], "Mo80": [3.85, 0.29, -0.43], "Mo69": [-0.98, -3.77, -0.34], "Mo72": [0.81, 3.85, -0.38]}}}, "other_minima_without_the_electronic_search": {"r²SCAN": [{"eV_higher": 0.2, "bonded_to": "three Mo"}, {"eV_higher": 0.27, "bonded_to": "three Mo"}, {"eV_higher": 0.32, "bonded_to": "five Mo"}, {"eV_higher": 0.46, "bonded_to": "three Mo"}]}, "electrons": {"HSE06": {"oxide_edges_nearest_the_defect_in_the_clean_stack_eV": {"valence": -4.43, "conduction": 3.04}, "bader_charges": {"N211": -1.44, "Mo76": 0.57, "Mo66": 0.32, "Mo77": 0.69, "Mo65": 0.33}, "their_changes_from_the_clean_stack": {"Mo76": 0.56, "Mo66": 0.3, "Mo77": 0.39, "Mo65": 0.26}, "spin_on_the_near_atoms_muB": 0.0, "shift_of_the_oxide's_bands_eV_by_distance_from_that_interface": {"4 Å": -0.11, "7 Å": -0.09, "10 Å": -0.07, "13 Å": -0.04, "16 Å": -0.02}}, "LAK": {"oxide_edges_nearest_the_defect_in_the_clean_stack_eV": {"valence": -3.76, "conduction": 2.46}, "bader_charges": {"N211": -1.49, "Mo76": 0.56, "Mo66": 0.38, "Mo77": 0.68, "Mo65": 0.33}, "their_changes_from_the_clean_stack": {"Mo76": 0.56, "Mo66": 0.32, "Mo77": 0.39, "Mo65": 0.28}, "spin_on_the_near_atoms_muB": 0.0, "shift_of_the_oxide's_bands_eV_by_distance_from_that_interface": {"4 Å": -0.11, "7 Å": -0.08, "10 Å": -0.07, "13 Å": -0.04, "16 Å": -0.02}}, "r²SCAN": {"oxide_edges_nearest_the_defect_in_the_clean_stack_eV": {"valence": -3.66, "conduction": 2.7}, "bader_charges": {"N211": -1.42, "Mo76": 0.57, "Mo66": 0.33, "Mo77": 0.69, "Mo65": 0.33}, "their_changes_from_the_clean_stack": {"Mo76": 0.56, "Mo66": 0.3, "Mo77": 0.38, "Mo65": 0.26}, "spin_on_the_near_atoms_muB": 0.0, "shift_of_the_oxide's_bands_eV_by_distance_from_that_interface": {"4 Å": -0.11, "7 Å": -0.09, "10 Å": -0.07, "13 Å": -0.04, "16 Å": -0.02}}, "PBEsol": {"oxide_edges_nearest_the_defect_in_the_clean_stack_eV": {"valence": -3.28, "conduction": 2.35}, "bader_charges": {"N211": -1.34, "Mo76": 0.55, "Mo66": 0.29, "Mo77": 0.67, "Mo65": 0.33}, "their_changes_from_the_clean_stack": {"Mo76": 0.54, "Mo66": 0.28, "Mo77": 0.37, "Mo65": 0.25}, "spin_on_the_near_atoms_muB": 0.0, "shift_of_the_oxide's_bands_eV_by_distance_from_that_interface": {"4 Å": -0.11, "7 Å": -0.08, "10 Å": -0.06, "13 Å": -0.04, "16 Å": -0.02}}}, "run_times": ["survey of an interstitial's places with the learned potential PET-MAD (211 atoms): 119 s on 16 vCPUs (Intel Xeon).", "search of the defect's forms with the learned potential PET-MAD (211 atoms): 331 s on 16 vCPUs (Intel Xeon).", "relaxation with r²SCAN, 10 runs (210 to 211 atoms): 91 to 610 s each on 16 vCPUs (AMD EPYC, Intel Xeon).", "single point with r²SCAN, 4 runs (210 to 211 atoms): 262 to 793 s each on 16 vCPUs (AMD EPYC, Intel Xeon).", "relaxations with a learned potential, and not DFT (211 atoms): 11 s on one shared H100.", "single point with HSE06, 2 runs (210 to 211 atoms): 191 to 193 s each on one H200.", "single point with LAK, 2 runs (210 to 211 atoms): 1,260 to 1,938 s each on 16 vCPUs (AMD EPYC, Intel Xeon).", "single point with PBEsol, 2 runs (210 to 211 atoms): 340 to 649 s each on 16 vCPUs (AMD EPYC, Intel Xeon)."]}